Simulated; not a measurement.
{"formula": "Cs2CuHgBr6", "space_group": "I4/mmm", "property": "magnetic ground state among collinear orders", "method": {"name": "r²SCAN+rVV10", "program": "dft", "known_error": "On insulators without a U in our tests, it told rightly whether a magnet has a net moment or is an antiferromagnet in 124 of 135, missed measured ordered moments by 0.4 μB on average, and gave an order to 9 of 22 that really have none. Its competing phases and elements may have used any of our builds. Put on one zero, their energies agreed within 0.13 meV per atom in nine of ten, but about one magnetic run in fifty ended in another state."}, "notes": ["The moments are spins alone, and a site's is that within a sphere whose radius is about 0.4 of its atom's shortest bond.", "A label such as Br2 counts that element's sites, in the structure's order.", "The values with spin–orbit coupling rest on a further run, with no atom moved and the spins started along c. All the others leave it out.", "Without a U, the gap in r²SCAN+rVV10 of a compound with moments on an open d shell can be several times too narrow."], "caution": "Some of these results are doubtful; see the notes after them.", "structure": {"cell": {"a": 7.7, "c": 10.955}, "sites": [["Cs", "4d", 0, 0.5, 0.25], ["Cu", "2a", 0, 0, 0], ["Hg", "2b", 0, 0, 0.5], ["Br", "4e", 0, 0, 0.271], ["Br", "8h", 0.2234, 0.2234, 0]], "relaxed_in": "r²SCAN+rVV10", "starting_structure": "a calculated one, made by putting other elements into a structure from the Materials Project or the Crystallography Open Database and relaxing it with the learned potential PET-OMat"}, "values": {"magnetic_order": "antiferromagnetic", "kind_of_order_is_decided_in_this_method": true, "net_moment_μB_per_formula_unit": 0.0, "site_moments_μB": {"Cu": [0.44, -0.44], "Br2": [0.07, -0.07]}, "with_spin_orbit": {"sizes_of_spin_moments_μB": {"Cu": 0.43}}, "without_it_on_the_same_k_points": {"sizes_of_spin_moments_μB": {"Cu": 0.44}}, "list_of_orders": [{"order": "the ground state's order (spins opposed in half of the Cu–Cu pairs at 7.70 Å and half at 7.72 Å)", "energy_meV_per_magnetic_atom": -6.8}, {"order": "parallel spins", "energy_meV_per_magnetic_atom": 0}, {"order": "spins opposed in all of the Cu–Cu pairs at 7.70 Å and half at 7.72 Å", "energy_meV_per_magnetic_atom": 3.5}, {"order": "spins opposed in none of the Cu–Cu pairs at 7.70 Å and all at 7.72 Å", "energy_meV_per_magnetic_atom": 5.7}]}, "ground_state": {"method": "r²SCAN+rVV10", "program": "dft", "energy_above_hull_meV_per_atom": 0}, "notes_on_the_results": {"notes": ["By their coarse meshes of k-points, the list's energies can be several meV off.", "Spins are opposed in half of the Cu–Cu pairs at 7.70 Å and in half at 7.72 Å. The spins form alternating (101) layers, 6.3 Å apart. With its spins parallel, the net moment is 1.00 μB per formula unit, which counts the spin outside the spheres too.", "This is the lowest state found from five collinear starts. The list's distances and energies, per Cu, are from rougher runs with fewer k-points, on the structure relaxed from parallel spins. With the full k-points, and relaxed only where that promised a gain, this state lies 7.1 meV per Cu below parallel spins. Relaxing this order promised next to no gain, so its structure is the one to which the parallel start relaxed. The list leaves out the state without moments, which lies at +139."]}}